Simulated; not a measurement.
{"material": "amorphous SiO₂/largely crystalline HfO₂ with an oxide layer of 75% Zr and 25% Ge", "family": "dipole layers between amorphous silica and largely crystalline hafnia", "design": {"dopant": "Zr", "codopant": "Ge", "share": 25}, "added_cations_1e14_per_cm2": {"Ge": 1.81, "Zr": 5.44}, "method": "Learned potentials made this structure. NEP89 quenched the two films, and PET-MAD relaxed them, and then, with every mass set to 25 u, melted the middle of the stack at 5000 K, held it at 3200 K for 4.5 ps, cooled it to 1400 K in 9 ps and then to 100 K, and relaxed it. r²SCAN at 500 eV (PAW, Γ point, dipole correction) then relaxed it for up to 12 steps, towards 0.12 eV/Å. Atoms tagged 0 stayed where the potentials put them, and those tagged 2 moved as one body. The undoped stacks' and crystalline oxides' values were calculated beforehand in the DFT code, with the same PAW files. A threshold shift is the vacuum step of a blank, which is the same stack with a layer of HfO₂, less this stack's.", "check_against_measurements": "This method missed its check: for six elements, differences between mean shifts were 0.32 V off, where 0.25 was allowed and predicting no change gives 0.44. That supports a large change's direction, and not its size. The other quantities are unchecked. No measured shift was compared for Ge. No measured shift was compared for Zr.", "limits": "There is no silicon channel, gate metal or fixed charge, and the layer was put at the interface by hand. The potentials have no explicit long-range electrostatics. PET-MAD's energies favour large dipoles more than r²SCAN's do, so it probably exaggerates differences between layers. The slab's free faces can set its gap. The melt's height is fixed by an assumed volume for each oxide, which the added thickness mostly repeats.", "note": "This is one small glass. Its step scatters from glass to glass by 0.6 to 1.2 V, depending on the layer, so only the mean of many is a prediction. A state's shares are as the DFT code divides it among the atoms, and another division would give other shares.", "zero_of_the_shifts": "The blank only adds HfO₂ to HfO₂, which should shift nothing, yet its vacuum step lies 0.26 ± 0.05 V from that of the stack with no layer, for an unknown cause. So the zero of these shifts is unsure by about that much, and those from the blank were mostly more negative than the measured ones. This layer's mean shift is negative from the blank and positive from the stack with no layer, so the calculation doesn't show which way it moves a threshold.", "threshold_shift_of_all_cells_V": {"mean": -0.097, "standard_error": 0.07, "cells": 127, "mean_from_the_stack_with_no_layer": 0.168}, "r2SCAN": {"vacuum_step_hafnia_less_silica_eV": -0.71, "slab_gap_eV": 4.275, "highest_filled_state_shares": {"O": 0.94, "Si": 0.0, "Hf": 0.06, "Zr": 0.0, "Ge": 0.0}, "lowest_empty_state_shares": {"O": 0.38, "Si": 0.01, "Hf": 0.1, "Zr": 0.48, "Ge": 0.02}, "threshold_shift_V": -0.835, "largest_force_left_eV_per_angstrom": 0.096, "dopants": {"Ge": {"effective_coordination_number": 3.96, "oxygen_bond_angstrom": 1.747, "share_of_its_oxygens_on_Si": 0.25, "share_of_its_oxygens_on_Hf": 0.25}, "Zr": {"effective_coordination_number": 4.55, "oxygen_bond_angstrom": 2.04, "share_of_its_oxygens_on_Si": 0.35, "share_of_its_oxygens_on_Hf": 0.35}}, "Si_O_Si_bridges": 43, "oxygens_on_one_Si": 10, "O_O_bonds": 0}, "structure_from_the_learned_potentials": {"cell_angstrom": [10.5, 10.5, 29.0], "elements": "O Si Si Si O O O Si O O O O O O O Si O O Si Si O O Si O O Si O O Si O Si O Si O Si O O O Si O O O O O Si Si O O O Si O O O O Si O O Si O O O O O Si O Si O Si Si Si O O O O O Hf O Hf O O Hf Hf Hf Hf Hf O O O Hf O O O O Hf O Hf O O O O O O O O O O O O O Hf O Hf Hf O Hf Hf O O O O Hf Hf O O O Hf O O Hf O Hf Hf Hf O O O Hf O O O O Hf O O Zr Zr O O O O Zr O O Zr O O O O Zr O O O O O Ge Zr Ge O", "tags": "111010100110101011000100100011101000011111101111011010101000010100111010111121111111212121222221221212221222122122211111211122211122221122122121111111111111111111111111", "positions_angstrom": [[10.185, 2.54, 18.451], [5.297, 1.174, 11.182], [2.53, 7.344, 11.436], [6.634, 8.382, 7.33], [10.052, 0.032, 17.997], [3.826, 2.789, 8.645], [6.688, 0.969, 10.245], [9.465, 2.589, 8.097], [0.504, 2.255, 7.634], [1.727, 8.63, 12.052], [1.886, 7.07, 9.942], [0.215, 10.23, 7.591], [4.672, 10.302, 10.48], [9.564, 5.928, 5.91], [4.156, 2.309, 11.157], [0.152, 10.073, 5.956], [1.842, 3.42, 10.356], [8.268, 4.98, 12.926], [8.408, 1.641, 5.661], [4.251, 2.934, 7.105], [5.741, 6.997, 7.332], [0.529, 0.779, 14.333], [5.97, 5.375, 7.252], [7.142, 5.053, 6.189], [6.623, 8.887, 11.238], [5.689, 0.572, 5.923], [8.088, 7.968, 6.786], [10.138, 7.206, 8.22], [0.615, 2.33, 10.503], [6.766, 3.105, 14.039], [5.864, 4.969, 10.254], [8.391, 1.663, 7.295], [3.455, 3.337, 10.108], [6.766, 9.087, 8.772], [2.854, 0.858, 5.968], [1.548, 0.157, 5.296], [4.211, 0.313, 5.253], [1.218, 0.96, 9.827], [0.246, 7.079, 9.686], [6.624, 0.046, 17.781], [6.422, 3.939, 11.427], [6.031, 7.796, 13.335], [4.232, 4.763, 10.246], [4.683, 4.481, 6.806], [10.127, 1.072, 13.027], [6.235, 9.883, 10.046], [2.477, 7.106, 14.853], [9.68, 2.584, 9.734], [3.076, 2.492, 6.043], [7.03, 1.512, 13.742], [10.174, 5.8, 10.51], [6.43, 4.784, 8.688], [10.196, 8.442, 10.38], [9.149, 4.119, 7.701], [5.721, 7.658, 11.784], [2.651, 0.53, 7.579], [2.029, 6.026, 12.342], [9.586, 7.378, 6.687], [9.504, 0.503, 5.262], [8.792, 3.213, 5.262], [6.974, 1.133, 5.072], [1.827, 1.618, 16.394], [6.045, 9.573, 6.417], [1.722, 0.354, 15.383], [5.433, 1.809, 6.959], [8.686, 4.574, 6.207], [0.29, 2.235, 12.09], [0.109, 8.777, 11.898], [6.755, 4.396, 12.986], [1.196, 0.878, 8.212], [10.071, 10.238, 12.162], [10.424, 8.464, 5.79], [4.846, 6.56, 16.294], [3.326, 7.966, 18.0], [1.357, 2.618, 20.283], [8.207, 6.499, 18.752], [10.097, 1.259, 22.113], [2.999, 4.132, 19.826], [4.775, 7.864, 20.19], [7.95, 8.764, 15.775], [4.766, 1.42, 18.494], [10.18, 4.076, 19.815], [10.154, 9.19, 19.797], [6.581, 9.201, 19.778], [6.597, 5.038, 23.501], [1.33, 5.143, 19.842], [4.848, 8.99, 23.866], [4.884, 2.595, 20.195], [4.848, 7.622, 22.395], [3.131, 10.26, 14.908], [3.092, 3.787, 21.916], [6.596, 6.506, 22.107], [10.1, 3.787, 21.918], [10.096, 5.036, 23.504], [3.094, 1.258, 22.11], [8.49, 1.443, 18.541], [4.844, 3.741, 23.866], [1.349, 8.986, 23.867], [6.58, 7.732, 18.32], [10.096, 6.506, 22.111], [6.683, 2.54, 18.336], [1.348, 3.74, 23.878], [1.346, 0.929, 23.928], [8.346, 0.933, 23.927], [8.584, 1.423, 13.324], [8.343, 6.184, 23.925], [6.604, 3.785, 21.918], [4.848, 0.931, 23.92], [4.835, 5.178, 20.04], [4.847, 2.372, 22.394], [6.604, 9.035, 21.912], [1.346, 1.315, 18.538], [1.346, 7.621, 22.393], [1.345, 6.183, 23.925], [8.347, 7.623, 22.393], [2.973, 3.566, 16.5], [8.341, 2.598, 20.238], [1.224, 9.429, 16.123], [3.008, 2.593, 18.439], [1.346, 8.004, 20.236], [10.096, 10.283, 23.498], [3.059, 9.148, 19.729], [4.982, 10.405, 19.873], [6.834, 0.841, 15.186], [3.098, 6.507, 22.111], [6.599, 10.287, 23.497], [10.099, 9.036, 21.911], [3.159, 0.1, 18.187], [6.548, 3.953, 19.876], [8.33, 7.867, 20.303], [1.346, 2.374, 22.402], [8.348, 2.376, 22.4], [3.096, 10.283, 23.497], [8.352, 3.741, 23.877], [9.701, 7.901, 18.237], [8.268, 5.153, 20.207], [3.095, 5.036, 23.502], [6.6, 1.258, 22.108], [8.285, 10.39, 19.848], [4.848, 6.183, 23.928], [8.35, 8.99, 23.868], [4.795, 6.504, 18.415], [3.096, 9.035, 21.91], [8.506, 2.963, 16.453], [3.33, 8.466, 15.986], [9.988, 5.751, 12.479], [6.262, 6.403, 10.874], [5.321, 8.923, 15.708], [0.462, 4.935, 14.084], [7.629, 5.43, 15.762], [9.909, 8.538, 16.394], [1.11, 4.21, 16.596], [5.894, 1.057, 12.697], [9.828, 4.725, 16.114], [3.481, 4.98, 17.899], [9.556, 5.16, 18.061], [1.312, 10.427, 19.953], [4.105, 7.615, 11.5], [6.322, 6.862, 15.057], [6.574, 5.127, 18.126], [9.918, 7.67, 12.88], [5.749, 5.351, 13.762], [10.056, 6.761, 15.799], [3.158, 4.302, 14.635], [6.658, 9.905, 16.142], [6.7, 3.678, 16.455], [2.146, 5.576, 14.096], [4.87, 2.635, 16.59]]}, "structure_after_r2SCAN": {"cell_angstrom": [10.5, 10.5, 29.0], "elements": "O Si Si Si O O O Si O O O O O O O Si O O Si Si O O Si O O Si O O Si O Si O Si O Si O O O Si O O O O O Si Si O O O Si O O O O Si O O Si O O O O O Si O Si O Si Si Si O O O O O Hf O Hf O O Hf Hf Hf Hf Hf O O O Hf O O O O Hf O Hf O O O O O O O O O O O O O Hf O Hf Hf O Hf Hf O O O O Hf Hf O O O Hf O O Hf O Hf Hf Hf O O O Hf O O O O Hf O O Zr Zr O O O O Zr O O Zr O O O O Zr O O O O O Ge Zr Ge O", "tags": "111010100110101011000100100011101000011111101111011010101000010100111010111121111111212121222221221212221222122122211111211122211122221122122121111111111111111111111111", "positions_angstrom": [[9.787, 2.382, 18.406], [5.226, 1.167, 11.132], [2.431, 7.398, 11.469], [6.634, 8.382, 7.33], [9.662, -0.138, 17.925], [3.826, 2.789, 8.645], [6.647, 0.982, 10.24], [9.465, 2.589, 8.097], [0.504, 2.255, 7.634], [1.599, 8.692, 12.043], [1.815, 7.108, 9.968], [0.215, 10.23, 7.591], [4.62, 10.319, 10.377], [9.564, 5.928, 5.91], [4.122, 2.331, 11.138], [0.152, 10.073, 5.956], [1.81, 3.418, 10.343], [8.087, 5.018, 13.062], [8.408, 1.641, 5.661], [4.251, 2.934, 7.105], [5.741, 6.997, 7.332], [0.294, 0.714, 14.27], [5.97, 5.375, 7.252], [7.142, 5.053, 6.189], [6.54, 8.921, 11.243], [5.689, 0.572, 5.923], [8.088, 7.968, 6.786], [10.138, 7.206, 8.22], [0.589, 2.326, 10.5], [6.529, 3.094, 14.015], [5.814, 5.004, 10.238], [8.391, 1.663, 7.295], [3.421, 3.357, 10.091], [6.766, 9.087, 8.772], [2.854, 0.858, 5.968], [1.548, 0.157, 5.296], [4.211, 0.313, 5.253], [1.203, 0.958, 9.827], [0.183, 7.08, 9.707], [6.326, -0.032, 17.714], [6.362, 3.99, 11.422], [5.987, 7.799, 13.334], [4.184, 4.789, 10.207], [4.683, 4.481, 6.806], [9.952, 1.085, 12.955], [6.202, 9.898, 10.024], [2.168, 7.099, 14.852], [9.656, 2.57, 9.727], [3.076, 2.492, 6.043], [6.879, 1.521, 13.707], [10.087, 5.815, 10.538], [6.43, 4.784, 8.688], [10.091, 8.438, 10.365], [9.149, 4.119, 7.701], [5.634, 7.693, 11.79], [2.651, 0.53, 7.579], [1.941, 6.069, 12.342], [9.586, 7.378, 6.687], [9.504, 0.503, 5.262], [8.792, 3.213, 5.262], [6.974, 1.133, 5.072], [1.5, 1.528, 16.366], [6.045, 9.573, 6.417], [1.441, 0.271, 15.349], [5.433, 1.809, 6.959], [8.686, 4.574, 6.207], [0.223, 2.22, 12.074], [-0.023, 8.818, 11.878], [6.576, 4.422, 13.008], [1.196, 0.878, 8.212], [9.857, 10.267, 12.067], [10.424, 8.464, 5.79], [4.487, 6.555, 16.264], [2.952, 7.846, 17.993], [0.983, 2.466, 20.23], [7.838, 6.355, 18.68], [9.708, 1.096, 22.071], [2.619, 3.994, 19.796], [4.4, 7.723, 20.156], [7.643, 8.67, 15.761], [4.401, 1.304, 18.436], [9.794, 3.923, 19.768], [9.786, 9.026, 19.758], [6.215, 9.046, 19.756], [6.208, 4.876, 23.46], [0.943, 4.988, 19.821], [4.46, 8.828, 23.824], [4.511, 2.446, 20.148], [4.46, 7.46, 22.354], [2.864, 10.203, 14.907], [2.704, 3.625, 21.874], [6.208, 6.343, 22.065], [9.712, 3.625, 21.877], [9.708, 4.874, 23.462], [2.706, 1.096, 22.068], [8.097, 1.271, 18.538], [4.455, 3.578, 23.824], [0.961, 8.824, 23.826], [6.211, 7.612, 18.278], [9.707, 6.344, 22.069], [6.347, 2.438, 18.283], [0.96, 3.577, 23.836], [0.957, 0.767, 23.886], [7.958, 0.77, 23.885], [8.432, 1.528, 13.261], [7.954, 6.022, 23.883], [6.215, 3.623, 21.876], [4.459, 0.768, 23.878], [4.454, 5.042, 20.015], [4.459, 2.209, 22.353], [6.216, 8.872, 21.87], [0.973, 1.194, 18.478], [0.958, 7.459, 22.351], [0.957, 6.021, 23.883], [7.959, 7.461, 22.352], [2.629, 3.465, 16.464], [7.955, 2.439, 20.213], [0.916, 9.366, 16.086], [2.644, 2.471, 18.397], [0.973, 7.861, 20.195], [9.708, 10.121, 23.457], [2.683, 9.021, 19.688], [4.639, 10.269, 19.792], [6.706, 0.785, 15.125], [2.71, 6.345, 22.069], [6.21, 10.124, 23.456], [9.71, 8.873, 21.87], [2.805, -0.03, 18.129], [6.167, 3.823, 19.843], [7.952, 7.698, 20.254], [0.957, 2.212, 22.36], [7.96, 2.213, 22.358], [2.707, 10.12, 23.455], [7.963, 3.579, 23.835], [9.343, 7.751, 18.198], [7.892, 5.002, 20.14], [2.707, 4.873, 23.46], [6.212, 1.095, 22.066], [7.92, 10.231, 19.834], [4.46, 6.021, 23.886], [7.962, 8.827, 23.827], [4.418, 6.383, 18.389], [2.707, 8.872, 21.869], [8.169, 2.95, 16.359], [3.04, 8.417, 16.003], [9.784, 5.806, 12.498], [6.16, 6.46, 10.832], [5.031, 8.895, 15.669], [0.28, 4.934, 14.013], [7.276, 5.436, 15.846], [9.599, 8.48, 16.388], [0.756, 4.077, 16.523], [5.772, 1.015, 12.659], [9.5, 4.682, 16.058], [3.112, 4.867, 17.862], [9.219, 5.033, 18.017], [0.931, 10.283, 19.87], [4.008, 7.68, 11.54], [6.028, 6.851, 15.081], [6.175, 5.01, 18.103], [9.8, 7.728, 12.885], [5.506, 5.354, 13.721], [9.731, 6.698, 15.749], [2.934, 4.282, 14.65], [6.386, 9.863, 16.067], [6.365, 3.602, 16.427], [1.957, 5.568, 14.073], [4.533, 2.523, 16.553]]}, "run_times": ["melt and quench of 2 cells with the learned potential PET-MAD, 64 runs (168 atoms): 2,061 to 4,903 s each on 4 vCPUs (AMD EPYC, Intel Xeon).", "r²SCAN relaxation, 128 runs (168 atoms): 101 to 600 s each on 16 vCPUs (AMD EPYC, Intel Xeon).", "HSE06 single point, 4 runs (168 atoms): 434 to 776 s each on 16 vCPUs (AMD EPYC, Intel Xeon)."]}